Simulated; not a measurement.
{"formula": "Ti3NbFe2", "space_group": "P4/mmm", "property": "relaxed structure and formation energy", "method": {"name": "r²SCAN", "program": "dft", "known_error": "On magnetic metals in our tests, it missed measured formation enthalpies by 0.08 eV per atom and volumes by 2% on average. Its competing phases and elements may have used any of our builds. Put on one zero, their energies agreed within 0.13 meV per atom in nine of ten, but about one magnetic run in fifty ended in another state."}, "notes": ["A learned potential took the relaxation's first steps, and DFT finished it. No distortion of lower symmetry was looked for, except any that an order of spins or orbitals brings, so the crystal may be unstable against one.", "The hull is built from a list of measured and predicted phases of these elements, in the same method. Most of those were relaxed by a learned potential and then loosely by DFT, which in a few left the potential's cell as it was.", "In our tests the cohesive energies of 22 transition metals missed by 0.4 eV per atom on average, and a compound carries its elements' errors in proportion.", "The states at the Fermi level are averaged over about 0.1 eV.", "A label such as Ti1 counts that element's sites, in the structure's order.", "The formation energy is relative to ω-Ti (lower in r²SCAN than its usual form), bcc Nb and ferromagnetic bcc Fe.", "Our list of phases has no other structure of this formula, so none was compared.", "r²SCAN puts the magnetic metals Cr, Fe and Co too low in energy beside many of their compounds, so one that has been made can seem unstable, most of all where that element is among its competing phases. In our tests, the formation energies of CoSb, Co₂P, Zr₂Co, HfCo₂, FeGe, FeSi and Cr₃Si lay about 0.1 to 0.2 eV per atom above measured ones, but those of Pt's alloys with Cr or Fe (CrPt₃, FePt, FePt₃ and Fe₃Pt) lay about as far below.", "r²SCAN can give a metal moments that are too large, or that the real one lacks, and can choose the wrong order."], "values": {"formation_energy_eV_per_atom": -0.118, "energy_above_hull_meV_per_atom": 34, "cohesive_energy_eV_per_atom": 5.09, "band_gap_eV": 0.0, "states_at_fermi_level_per_eV_per_atom": 0.6, "unenhanced_sommerfeld_coefficient_mJ_per_K2_per_mol_of_atoms": 1.41, "density_g_per_cm3": 6.62, "volume_Å3_per_atom": 14.55, "magnetic_order": "ferrimagnetic", "kind_of_order_is_decided_in_this_method": true, "net_moment_μB_per_formula_unit": 0.37, "dimensions_of_bonding": 3, "is_polar": false, "nearest_neighbours_Å": {"Ti–Fe": 2.54, "Ti–Nb": 2.9}, "neighbours": {"Ti1": "8 Fe at 2.59 Å and 6 Ti (2 at 2.91 and 4 at 2.98 Å)", "Ti2": "4 Fe at 2.54 Å, 4 Nb at 2.90 Å and 5 Ti (1 at 2.91 and 4 at 2.98 Å)", "Nb": "8 Ti at 2.90 Å and 4 Nb at 2.98 Å", "Fe": "8 Ti (4 at 2.54 and 4 at 2.59 Å) and 5 Fe (4 at 2.98 and 1 at 2.99 Å)"}, "shortest_distances_of_other_pairs_Å": {"Nb–Fe": 3.41}, "lowest_mixture_of_other_formulas": [{"formula": "TiFe", "space_group": "Pm-3m", "share_of_atoms": 0.667, "formation_energy_eV_per_atom": -0.228, "structure_is_from": "the Materials Project"}, {"formula": "Nb", "share_of_atoms": 0.167}, {"formula": "Ti", "share_of_atoms": 0.167}], "energy_above_that_mixture_meV_per_atom": 34}, "structure": {"cell": {"a": 2.983, "c": 9.81}, "sites": [["Ti", "1a", 0, 0, 0], ["Ti", "2g", 0, 0, 0.2964], ["Nb", "1d", 0.5, 0.5, 0.5], ["Fe", "2h", 0.5, 0.5, 0.1524]], "relaxed_in": "r²SCAN", "before_relaxation": {"source": "a calculated one from the Alexandria database", "space_group": "P4/mmm", "cell": {"a": 2.969, "c": 9.856}, "sites": [["Ti", "1a", 0, 0, 0], ["Ti", "2g", 0, 0, 0.2979], ["Nb", "1d", 0.5, 0.5, 0.5], ["Fe", "2h", 0.5, 0.5, 0.1507]]}}, "run_times": {"relaxation_and_ground_state": ["The learned potential PET-OMat, first guess at the structure, which DFT may not use (6 atoms): 15 s on 4 vCPUs (Intel Xeon).", "r²SCAN single point, 4 runs (6 atoms, spin-polarised): from 26 s (128 k-points) to 42 s (400 k-points, light settings) on 4 vCPUs (Intel Xeon), summing to 2.3 min.", "r²SCAN single point (12 atoms, 216 k-points, spin-polarised, light settings): 68 s on 16 vCPUs (Intel Xeon).", "r²SCAN relaxation, 5 runs (spin-polarised): from 10 s (6 atoms, 972 k-points, 4 steps) to 51 s (12 atoms, 210 k-points, 7 steps) on 16 vCPUs (Intel Xeon), summing to 2.2 min.", "r²SCAN relaxation (6 atoms, 486 k-points, 5 steps): 10 s on 4 vCPUs (Intel Xeon).", "r²SCAN single point, 25 runs: from 8 s (6 atoms, 392 k-points, light settings) to 1.9 min (12 atoms, 200 k-points, spin-polarised, light settings) on 4 vCPUs (Intel Xeon), summing to 14 min.", "r²SCAN single point, 2 runs (12 atoms, spin-polarised): 19 s (200 k-points, light settings) and 24 s (576 k-points) on 16 vCPUs (Intel Xeon).", "r²SCAN single point with band energies (6 atoms, 972 k-points, bands at 241 k-points, spin-polarised): 19 s on 16 vCPUs (Intel Xeon).", "Together these used 2.3 vCPU-hours."]}}